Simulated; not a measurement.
{"formula": "RbKAl2Sn2", "space_group": "P4mm", "property": "electric field gradients and quadrupole couplings", "method": {"name": "r²SCAN", "program": "dft", "known_error": "In our tests on 74 crystals, 83 quadrupole couplings of various elements lay typically 10% from the measured ones, and within 25% four times in five, though small ones can be far off."}, "notes": ["The gradients are for atoms at rest. Vzz is the tensor's principal value of largest size. A coupling is the size of eQVzz/h, for the isotope's tabulated quadrupole moment Q (Stone, IAEA, INDC(NDS)-0833, 2021). A site's number counts its element's sites in the structure's order.", "Spin–orbit coupling is left out, which can move the gradients at and beside Sn. In our tests it moved some heavy elements' by next to nothing, and Bi's in Bi₂Se₃ by over half."], "caution": "Some of these results are doubtful; see the notes after them.", "values": {"sites": {"Rb": {"Vzz_1e21_V_per_m2": 0.15, "asymmetry": 0.0, "isotope": "87Rb", "quadrupole_coupling_size_MHz": 0.485, "highest_NQR_line_MHz": 0.243}, "K": {"Vzz_1e21_V_per_m2": 1.02, "asymmetry": 0.0, "isotope": "39K", "quadrupole_coupling_size_MHz": 1.49, "highest_NQR_line_MHz": 0.745}, "Al": {"Vzz_1e21_V_per_m2": -1.07, "asymmetry": 0.2, "Vzz_axis": "along c", "isotope": "27Al", "quadrupole_coupling_size_MHz": 3.8, "highest_NQR_line_MHz": 1.13}, "Sn1": {"Vzz_1e21_V_per_m2": -7.46, "asymmetry": 0.0}, "Sn2": {"Vzz_1e21_V_per_m2": -7.12, "asymmetry": 0.0}}}, "structure": {"cell": {"a": 4.616, "c": 8.834}, "sites": [["Rb", "1a", 0, 0, 0], ["K", "1b", 0.5, 0.5, 0.3131], ["Al", "2c", 0.5, 0, 0.6444], ["Sn", "1a", 0, 0, 0.4555], ["Sn", "1b", 0.5, 0.5, 0.8315]], "relaxed_in": "r²SCAN", "starting_structure": "a calculated one from the Open Quantum Materials Database"}, "ground_state": {"method": "r²SCAN", "program": "dft", "energy_above_hull_meV_per_atom": 33, "magnetic_order": "none"}, "notes_on_the_results": {"notes": ["By Löwdin's projections, Al's p orbital along the axis of Vzz holds 0.73 electrons, and the two across it 0.62 each on average. These counts move charge from anions to cations, so they compare only between sites with like neighbours, and to about 0.03 electron. In our tests an imbalance of under 0.2 electron followed the gradient poorly.", "At Rb, K, Sn1 and Sn2, a coarser mesh of k-points may change the gradient by up to a quarter, or by 0.04 × 10²¹ V/m² where it is small."]}, "run_times": {"this_property": ["r²SCAN single point with electric field gradients (6 atoms, 2,028 k-points): 11 s on 16 vCPUs (Intel Xeon).", "r²SCAN single point with electric field gradients (6 atoms, 980 k-points): 36 s on 4 vCPUs (Intel Xeon).", "r²SCAN single point (6 atoms, 486 k-points): 26 s on 4 vCPUs (Intel Xeon).", "Together these used 7.1 vCPU-minutes."]}}